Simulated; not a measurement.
{"series": "A molecule breaks one of a surface atom's bonds (the etchant: I₂; the proton's relay: none; the surface: Si(110), with one H on each top Si atom; the site: 1; the atom's end groups: I; the atom's bonds to the solid: 3; the kind of bond: one to the solid)", "what_changes": "the bond", "about": "These values are gathered from the members' own records, and the series may have further members that aren't given here. A pair of members is compared in the methods that have both. The methods disagree on it if two put it in opposite orders, each by more than any stated margin, and it's otherwise too close to tell if one is within that margin. Signs are counted likewise. A percentage is null where the mean size is within the margin. Agreement between methods doesn't show that they're right.", "quantities": [{"quantity": "the reaction energy, in eV", "methods_and_checks": [{"for": ["to *Si (a back bond)"], "about": "Plane-wave PAW DFT on slabs in VASP 6.6.1, with no zero-point terms. A learned potential proposed the structures, r²SCAN+rVV10 converged them, and any other method is a single point on those. Where 17 saddles from the same search were set against experiments, mostly for small molecules on silicon and metals, r²SCAN+rVV10's energy from the gas was off by 0.38 eV on average (70% of their mean size), and too low in 16. Against seven measured activation energies of eliminations from silanes, halodisilanes and germanes in the gas, r²SCAN+rVV10 with zero-point terms was off by 0.18 eV on average (8%), and missed our mark on the changes between like reactions (0.28 eV off, or about 100% of their mean size). On those molecules ωB97M-V (7%) and CCSD(T) (5%) met our marks. The highest step of one atom's removal didn't predict the measured activation energies of eight whole etches of Si and SiO₂, and missed our mark. Three of those, all by halogens or their atoms, had a stage for which no path to a stable product was found, and the other five were off by 0.8 eV on average (about 80%). These checks, and any counts of repeated searches, are from calculations in our DFT code, another code. The quickest 26 of 28 steps that were searched afresh in both codes had the same sort of outcome, though in one a search found only a part of the path. Their r²SCAN+rVV10 barriers and other energies differed by a mean 0.018 eV (under 2%), and by at most 0.05 eV but for two reaction energies (0.13 and 0.28 eV), whose searches probably found different products. The other 2 weren't compared. RPBE has no dispersion term, so can put a state that dispersion binds, as it does a large adsorbed molecule, far too high. The methods' agreement is therefore also counted without it."}, {"for": ["to *SiH (a chain bond)"], "about": "Plane-wave PAW DFT on slabs in VASP 6.6.1, with no zero-point terms. A learned potential proposed the structures, r²SCAN+rVV10 converged them, and any other method is a single point on those. Where 17 saddles from the same search were set against experiments, mostly for small molecules on silicon and metals, r²SCAN+rVV10's energy from the gas was off by 0.38 eV on average (70% of their mean size), and too low in 16. Against seven measured activation energies of eliminations from silanes, halodisilanes and germanes in the gas, r²SCAN+rVV10 with zero-point terms was off by 0.18 eV on average (8%), and missed our mark on the changes between like reactions (0.28 eV off, or about 100% of their mean size). On those molecules ωB97M-V (7%) and CCSD(T) (5%) met our marks. The highest step of one atom's removal didn't predict the measured activation energies of eight whole etches of Si and SiO₂, and missed our mark. Three of those, all by halogens or their atoms, had a stage for which no path to a stable product was found, and the other five were off by 0.8 eV on average (about 80%). These checks, and any counts of repeated searches, are from calculations in our DFT code, another code. The quickest 26 of 28 steps that were searched afresh in both codes had the same sort of outcome, though in one a search found only a part of the path. Their r²SCAN+rVV10 barriers and other energies differed by a mean 0.018 eV (under 2%), and by at most 0.05 eV but for two reaction energies (0.13 and 0.28 eV), whose searches probably found different products. The other 2 weren't compared. RPBE has no dispersion term, so can put a state that dispersion binds, as it does a large adsorbed molecule, far too high. The methods' agreement is therefore also counted without it. A value “on a cluster” is a hybrid's on the slab, corrected to the named method on a cluster that is cut from it, and so isn't independent of that hybrid's."}], "members": [{"member": "to *Si (a back bond)", "note": "Its own record lists a doubt. A search for the etchant's first reaction there has a record of its own. It's to the lowest product found. In the lowest product one of the etchant's atoms bridges two others.", "r²SCAN+rVV10": 0.16, "HSE06-D3(BJ)": -0.09, "rev-vdW-DF2": 0.02, "RPBE": 0.95}, {"member": "to *SiH (a chain bond)", "note": "Its own record lists a doubt. It's to the lowest product found. The path's own is +1.49 eV in r²SCAN+rVV10.", "r²SCAN+rVV10": 0.84, "HSE06-D3(BJ)": 0.48, "rev-vdW-DF2": 0.71, "RPBE": 1.87}], "agreement": {"margin": 0.03, "all methods but RPBE": {"on_each_member's_sign": {"agree": 1, "disagree": 1}, "on_each_pair's_order": {"agree": 1, "disagree": 0}}, "all methods": {"on_each_member's_sign": {"agree": 1, "disagree": 1}, "on_each_pair's_order": {"agree": 1, "disagree": 0}}, "HSE06-D3(BJ) against r²SCAN+rVV10": {"on_each_member's_sign": {"agree": 1, "disagree": 1}, "on_each_pair's_order": {"agree": 1, "disagree": 0}, "mean_difference": -0.305, "mean_absolute_difference_as_percent_of_the_mean_size": 61.0, "mean_absolute_difference_in_changes_between_members_as_percent_of_their_mean_size": 16.2}, "rev-vdW-DF2 against r²SCAN+rVV10": {"on_each_member's_sign": {"agree": 1, "disagree": 0, "too_close_to_tell": 1}, "on_each_pair's_order": {"agree": 1, "disagree": 0}, "mean_difference": -0.135, "mean_absolute_difference_as_percent_of_the_mean_size": 27.0, "mean_absolute_difference_in_changes_between_members_as_percent_of_their_mean_size": 1.5}, "RPBE against r²SCAN+rVV10": {"on_each_member's_sign": {"agree": 2, "disagree": 0}, "on_each_pair's_order": {"agree": 1, "disagree": 0}, "mean_difference": 0.91, "mean_absolute_difference_as_percent_of_the_mean_size": 182.0, "mean_absolute_difference_in_changes_between_members_as_percent_of_their_mean_size": 35.3}}}]}